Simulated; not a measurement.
{"formula": "SrZn2Bi2", "space_group": "I4/mmm", "property": "band gap", "method": {"name": "HSE06, without phonons or spin–orbit coupling, but for the values that name the coupling", "program": "dft", "known_error": "In our tests HSE06 closed several narrow gaps, of up to 0.3 eV, and an optical one of 0.75 eV. A zero can also be false where the real crystal has a lower symmetry."}, "caution": "The crystal's structure or ground state is in some doubt; see the notes after the results.", "values": {"band_gap_eV": 0.0, "band_gap_with_spin_orbit_eV": 0.0}, "structure": {"cell": {"a": 5.006, "c": 10.718}, "sites": [["Sr", "2a", 0, 0, 0], ["Zn", "4e", 0, 0, 0.3892], ["Bi", "4d", 0, 0.5, 0.25]], "relaxed_in": "r²SCAN+rVV10", "starting_structure": "a calculated one from the Alexandria database"}, "ground_state": {"method": "r²SCAN+rVV10", "program": "dft", "energy_above_hull_meV_per_atom": 117, "band_gap_eV": 0.0, "band_gap_with_spin_orbit_eV": 0.0, "magnetic_order": "none"}, "notes_on_the_results": {"notes": ["When HSE06 is made self-consistent with spin–orbit coupling, there is still no gap.", "The remaining notes are on the crystal's structure and ground state.", "Another structure of this formula, one built by analogy with a form of SrZn₂Sb₂, in space group P-3m1, lies 60 meV per atom below the crystal."]}, "run_times": {"this_property": ["HSE06 single point with band energies (5 atoms, 147 k-points, bands at 8 k-points): 18 s on 16 vCPUs (Intel Xeon).", "r²SCAN+SOC single point with band energies (5 atoms, 200 k-points, with a search for the band edges over many further k-points): 9 s on 16 vCPUs (Intel Xeon).", "HSE06+SOC single point with band energies (5 atoms, 147 k-points, bands at 4 k-points): 80 s on 16 vCPUs (AMD EPYC).", "r²SCAN single point, 2 runs (5 atoms): 6 s (75 k-points) and 10 s (800 k-points) on 4 vCPUs (Intel Xeon).", "r²SCAN single point with band energies (5 atoms, 400 k-points, bands at 153 k-points): 20 s on 4 vCPUs (Intel Xeon).", "Together these used 31 vCPU-minutes."]}}